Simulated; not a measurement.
{"material": "amorphous Si₉₃Ti₇ oxide", "nominal_atomic_percent": {"O": 66.67, "Si": 31.0, "Ti": 2.33}, "how_its_cells_were_made": "The learned potential PET-MAD-S 1.6 cooled 6 melts of about 100 atoms (starting temperature 4300 to 4500 K) at 95 to 99 K/ps, with its pressure corrected to DFT's, to 45% of their starting temperature, and then to 300 K in a few ps. VASP, in r²SCAN+rVV10 without spin, then relaxed each glass's atoms and volume at 0 K. Springs kept the hot anions from pairing. So fast a quench leaves more disorder than a real glass has, and the composition may really crystallise or unmix.", "cell": "Number 6 of 6. One cell's values scatter about the glass's.", "atoms_in_the_cell": {"O": 66, "Si": 31, "Ti": 2}, "structure": {"method": "A learned potential's quench, last relaxed in r²SCAN+rVV10 by our DFT code.", "cubic_cell_side_angstrom": 11.387, "positions_angstrom": {"O": [[4.78, 7.5, 6.62], [6.4, 2.09, 3.45], [6.68, 9.95, 8.27], [8.75, 3.75, 11.09], [8.23, 0.75, 7.96], [10.62, 0.99, 1.32], [6.81, 7.5, 1.53], [6.93, 4.93, 9.55], [1.27, 0.7, 10.39], [10.75, 7.47, 8.79], [8.8, 5.71, 2.2], [10.3, 9.61, 1.61], [0.47, 5.52, 7.56], [6.69, 5.06, 0.76], [4.57, 1.62, 5.25], [2.79, 4.43, 8.16], [7.67, 9.85, 1.8], [5.43, 5.31, 5.15], [8.61, 5.88, 4.74], [6.69, 7.67, 4.87], [8.33, 1.43, 0.6], [11.08, 1.07, 4.79], [6.93, 5.57, 7.12], [8.39, 1.28, 4.88], [0.97, 2.68, 8.72], [1.93, 1.81, 3.8], [0.44, 9.33, 6.94], [3.11, 9.48, 7.29], [6.28, 2.79, 10.93], [0.82, 10.96, 2.98], [8.82, 6.44, 11.28], [8.92, 8.31, 3.66], [10.31, 1.91, 10.3], [9.07, 7.95, 6.26], [1.74, 4.2, 2.67], [5.96, 0.67, 1.07], [10.56, 3.47, 1.15], [3.52, 0.15, 0.32], [4.06, 7.19, 4.15], [7.25, 3.42, 5.63], [7.38, 7.46, 8.81], [9.22, 5.49, 8.28], [11.12, 5.14, 10.09], [4.36, 0.3, 2.96], [3.21, 1.91, 7.51], [1.55, 6.63, 3.41], [9.5, 9.87, 8.56], [9.62, 10.82, 6.19], [6.69, 0.44, 10.01], [2.67, 7.03, 8.14], [2.12, 2.15, 1.13], [10.86, 5.02, 3.73], [2.02, 8.44, 5.14], [4.82, 8.33, 9.06], [0.11, 5.94, 1.35], [8.7, 3.48, 3.5], [9.57, 10.88, 3.44], [10.95, 0.63, 8.18], [1.87, 11.04, 5.44], [5.64, 0.89, 7.55], [6.69, 9.04, 10.79], [3.19, 2.43, 10.09], [4.01, 2.89, 2.89], [5.08, 9.63, 1.41], [5.21, 3.47, 7.09], [2.41, 5.86, 5.82]], "Si": [[4.67, 1.96, 6.83], [10.74, 5.85, 8.7], [2.55, 1.36, 11.17], [2.51, 6.99, 4.63], [1.87, 9.6, 6.23], [6.52, 9.0, 1.0], [2.57, 2.9, 8.64], [6.86, 1.34, 11.33], [7.74, 6.25, 1.08], [8.3, 7.45, 4.94], [1.15, 0.51, 4.29], [9.0, 9.49, 2.6], [10.85, 11.07, 2.12], [6.4, 8.68, 9.23], [9.75, 2.25, 0.4], [4.83, 1.72, 3.66], [2.08, 5.69, 7.42], [9.66, 0.35, 4.89], [9.58, 11.28, 7.79], [2.42, 2.78, 2.58], [0.71, 5.43, 2.75], [0.18, 1.46, 9.43], [6.78, 0.18, 8.44], [7.65, 2.59, 4.32], [7.67, 5.9, 8.51], [9.27, 4.99, 3.57], [7.18, 4.12, 10.91], [5.28, 6.93, 5.19], [3.84, 8.1, 7.79], [6.2, 4.43, 6.27], [4.66, 11.2, 1.43]], "Ti": [[10.23, 5.13, 0.28], [10.27, 8.61, 7.52]]}}, "density": {"method": "The volume that VASP's r²SCAN+rVV10 gave after the learned potential's quench.", "known_error": "It was 4% from the measured density (root mean square) in 45 oxide glasses and dense films.", "g_per_cm3": 2.27}, "thermal_conductivity": {"method": "Calculated by the harmonic theory of Allen and Feldman, in r²SCAN+rVV10 without spin, by our plane-wave PAW DFT code. That relaxed the cell's atoms again at its volume, to 0.003 eV/Å, and found its force constants by perturbation theory, at 500 eV and Γ. They were interpolated to 4×4×4 wavevectors, with the long-ranged forces of the Born charges. A mode's diffusivity sums its couplings to the others by the heat flux, and we gave that sum's delta function a Gaussian's standard deviation of 1.5 meV, which is four spacings of the lower half of the modes. The modes have Bose–Einstein statistics, and the structure is frozen at every temperature. Anharmonicity, the long free paths of sound waves, any electrons' heat and a film's interfaces are left out.", "known_error": "It usually reads low, and it failed its check on films. For about 55 bulk oxide glasses at room temperature, it gave a median 0.8 of the measured value, and 0.65 to 1.1 for eight in ten. About a quarter of those were measured as diffusivities, which we multiplied by our own heat capacities. For 19 oxide and nitride films the median was 0.8 too, but that range was 0.5 to 1.6, and it predicted the changes between one laboratory's films no better than assuming none. In–Zn and In–Ga–Zn oxides read 0.45 to 0.75, and no oxide of Hf or Zr could be checked. Other temperatures are nearly unchecked, and the cold values can be much lower still, as Si₃N₄'s was at 100 K.", "at_300_k_w_per_m_k": 0.943, "along_x_y_and_z_at_300_k_w_per_m_k": [1.04, 0.918, 0.872], "by_temperature_w_per_m_k": {"100 K": 0.472, "150 K": 0.655, "200 K": 0.782, "250 K": 0.874, "300 K": 0.943, "400 K": 1.04, "500 K": 1.1, "600 K": 1.14}}, "dielectric_response": {"method": "Perturbation theory in r²SCAN+rVV10 by our DFT code, on a shifted 2×2×2 mesh, with the ions' part from the harmonic modes at Γ. One soft mode can dominate that part in a cell.", "known_error": "These weren't themselves checked against measurements. In 356 oxide cells both constants were a median 2% above those of a method in VASP, whose static constant erred by about 25% against measured oxides. That one was 1.6 to 1.8 times too high for five of nine films with much La or Zr, and only 0.4 to 0.6 of the four highest measured constants, those of Nb₂O₅, SrTa₂O₆, LaLuO₃ and a bismuth borate.", "electronic_dielectric_constant": 2.24, "static_dielectric_constant": 4.19, "mean_born_charges_e": {"O": -1.64, "Si": 3.26, "Ti": 3.67}}, "run_times": ["r²SCAN+rVV10 relaxation, perturbation theory with a field and Allen–Feldman sums in our DFT code (99 atoms): 461 s on 16 vCPUs (AMD EPYC)."]}